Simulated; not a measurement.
{"formula": "RbSr(BH4)3", "space_group": "Pna2_1", "property": "band gap", "method": {"name": "HSE06, without phonons or spin–orbit coupling, but for the values that name the coupling", "program": "dft"}, "caution": "The crystal's structure or ground state is in some doubt; see the notes after the results.", "values": {"band_gap_eV": 7.15, "gap_type": "direct", "valence_top_at": "Γ", "conduction_bottom_at": "Γ", "least_direct_gap_eV": 7.15, "band_gap_with_spin_orbit_eV": 7.15}, "structure": {"cell": {"a": 8.123, "b": 8.008, "c": 11.738}, "sites": [["Rb", "4a", 0.027, -0.0032, -0.052], ["Sr", "4a", 0.022, 0.4949, 0.2047], ["B", "4a", 0.0325, 0.5661, 0.4587], ["B", "4a", 0.1644, 0.1765, 0.6714], ["B", "4a", 0.3083, 0.6892, 0.7482], ["H", "4a", 0.062, 0.3468, 1.0139], ["H", "4a", 0.0211, 0.1989, 0.6452], ["H", "4a", 0.1359, 0.5023, 0.5204], ["H", "4a", 0.1035, 0.654, 0.3892], ["H", "4a", -0.0467, 0.4549, 0.4141], ["H", "4a", 0.0478, 0.1782, 0.2191], ["H", "4a", 0.2949, 0.791, 0.8256], ["H", "4a", 0.226, 0.7346, 0.6668], ["H", "4a", 0.2193, 0.2935, 0.726], ["H", "4a", 0.2524, 0.6582, 0.0852], ["H", "4a", 0.1702, 0.0503, 0.7293], ["H", "4a", 0.2336, 0.053, 0.2827]], "relaxed_in": "r²SCAN", "starting_structure": "a calculated one from the Materials Project"}, "ground_state": {"method": "r²SCAN", "program": "dft", "energy_above_hull_meV_per_atom": 0, "band_gap_eV": 6.35, "magnetic_order": "none"}, "notes_on_the_results": {"notes": ["Spin–orbit coupling doesn't change the gap in r²SCAN on this structure, and so is taken not to change HSE06's.", "The remaining notes are on the crystal's structure and ground state.", "The crystal's relaxation moved far from the starting structure."], "on_the_method": {"known_error": "In our tests on 19 crystals other than halides to which it gave over 6 eV, HSE06 missed the measured gap, mostly an edge of absorption, by 0.65 eV on average, and was usually too narrow."}}, "run_times": {"this_property": ["HSE06 single point with band energies (68 atoms, 8 k-points, bands at 5 k-points): 42 s on 32 vCPUs (AMD EPYC).", "r²SCAN+SOC single point with band energies (68 atoms, 18 k-points, with a search for the band edges over many further k-points): 2.9 min on 16 vCPUs (AMD EPYC).", "Together these used 69 vCPU-minutes.", "Of these, the runs added for a study of the band edges with spin–orbit coupling (methods run: r²SCAN+SOC) used 47 vCPU-minutes.", "A calculation may also rest on runs that weren't added for it."]}}